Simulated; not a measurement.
{"subject": "Diffusion of Pb along the Σ11 (113)[1-10] symmetric tilt boundary of Ir (fcc)", "series": ["Solutes and the host's own atoms diffusing along the Σ11 (113)[1-10] symmetric tilt boundary of Ir (fcc), in which the moving element changes", "Diffusion of Pb along grain boundaries of Ir (fcc), in which the boundary changes", "Diffusion of Pb along the Σ11 (113)[1-10] symmetric tilt boundary of metals, in which the host changes"], "method": "Plane-wave PAW r²SCAN, at a cutoff of 570 eV, with no spin–orbit coupling, zero-point energy, tunnelling or entropy. The periodic cell has 154 sites and one defect, 9.0 Å from its images. Its size is fixed, as are the atoms at its second boundary, 12.9 Å away. The perfect crystal's cell has 108 sites, and meshes that are about as dense. A learned potential proposed the defect's forms and the hops between them, some of several atoms at once, within about 4.5 Å of the boundary. An optimiser of ours then relaxed on r²SCAN's forces the forms that might be lowest, and the forms and saddles of the lowest routes, aiming at 0.03 eV/Å, on 4 k-points and with a Gaussian smearing of 0.25 eV. Those runs had no spin. It passed by those of the host's hops that the potential, corrected by the case's DFT results, put about 0.3 eV or more under their route's top. Hops in which atoms pass from site to site in a ring round the cell were left out. Each relaxed hop was traced from end to end, in steps that move no atom by more than about 1 Å, so a short one may have no points but its ends and its top. No frequencies were calculated. Each energy is a single point on 28 k-points, with a search for lower electronic states, extrapolated from a smearing of 0.15 eV. There the program solves a few k-points and interpolates to the rest, and the search's trials take a coarser mesh. The other methods are such single points on r²SCAN's deciding structures, on 28 k-points, scaled to their own volume of Ir: PBEsol (330 eV, lengths × 0.9959) and RPBE (330 eV, lengths × 1.011). Lengths, charges and moments are r²SCAN's. A route is a chain of hops that carries Pb on without end, at least partly along the named direction, and its migration barrier is its highest point over that defect's lowest form. A guest and its vacancy or extra atom travel together, within about half the cell's width, so routes on which they part are left out. Each activation energy counts from the lowest state in its own cell, so where the boundary binds the mover it can have a higher one than the crystal and still carry more. An activation energy adds the cost of forming that defect from the lowest state of Pb in the same cell, with the host's atoms taken from or given to the perfect crystal.", "known_errors": "In random cases without a gap, a second search, twice as hard and on another potential, changed the easiest direction's value by 0.03 eV on average (2% of the mean value), and by over 0.1 eV in 4 of 32, and the other direction's by 0.02 eV on average (1% of the mean value), and by over 0.1 eV in 3 of 32. In tests, mostly of metals' grain boundaries, a new search in a cell of about twice the area changed the easiest direction's value by 0.15 eV on average (8% of the mean value), and by over 0.1 eV in 7 of 12, and the other direction's by 0.13 eV on average (6% of the mean value), and by over 0.1 eV in 3 of 11. One ordered boundary or interface at 0 K isn't a real one, which is more disordered and has many routes.", "lab_check": "This sort missed its lab check, of activation energies in metals. Differences between guests in one metal were off by 0.41 eV, or 148% of their measured size. Differences between metals' self-diffusion were off by 0.50 eV, or 54% of their measured size. Most guests' measurements are of the triple product, which includes segregation, and were compared with the route's top over the guest in the perfect crystal. The median of three of our higher-energy boundaries stood for a polycrystal. Each was taken in its easiest direction, though a real polycrystal needs the harder ones too.", "clean_boundary": {"method": "r²SCAN", "crystal": "fcc", "sigma": 11, "disorientation_deg": 50.48, "energy_J_m2": 0.605, "excess_volume_A": 0.13, "work_of_separation_J_m2": 5.66, "roomiest_hole_radius_A": 2.08, "roomiest_hole_radius_in_the_bulk_A": 1.92, "repeat_in_coincidence_cells": 1, "found_by": "A search of 2,755 trials on interatomic potentials, ranked by the learned PET-MAD, varied the grains' slide, the boundary's number of atoms and its repeat, at the crystal's composition. r²SCAN relaxed the lowest candidates, and this is the lowest of those that ended soundly, or the simplest that ties with it."}, "in_the_perfect_crystal": [{"defect": "Pb on a site", "searched": {"PET-MAD": {"starts": 5, "forms": 1}, "r²SCAN": {"forms": 1}}, "forms": [{"form": "A", "Pb": {"neighbours_A": {"Ir": [2.79, 2.79, 2.79, 2.79, 2.79, 2.79, 2.79, 2.79, 2.79, 2.79, 2.79, 2.79]}, "next_atom_beyond_those_A": 3.84, "Voronoi_volume_A3": 15.3, "from_the_nearest_Ir_site_A": 0.0, "Bader_charge_e": 0.83}, "over_the_lowest_form_eV": {"r²SCAN": 0.0}}], "lowest_form_over_the_lowest_state_of_Pb_here_eV": {"r²SCAN": 0.0, "PBEsol": 0.0, "RPBE": 0.0}}, {"defect": "Pb in place of Ir, with one Ir vacancy", "searched": {"PET-MAD": {"starts": 20, "forms": 4, "paths": 8}, "r²SCAN": {"forms": 2, "paths": 2}}, "forms": [{"form": "A", "Pb": {"neighbours_A": {"Ir": [2.69, 2.69, 2.69, 2.69, 2.79, 2.79, 2.91, 2.91, 2.91, 2.91, 3.01]}, "next_atom_beyond_those_A": 3.62, "Voronoi_volume_A3": 17.2, "from_the_nearest_Ir_site_A": 0.28, "Bader_charge_e": 0.8}, "emptiest_Ir_site_before_it_was_emptied": {"neighbours_A": {"Ir": [2.72, 2.72, 2.72, 2.72, 2.72, 2.72, 2.72, 2.72, 2.72, 2.72, 2.72, 2.72]}, "next_atom_beyond_those_A": 3.84, "Voronoi_volume_A3": 14.2}, "nearest_atom_to_that_site_now_A": 2.44, "Pb_to_that_A": 2.44, "over_the_lowest_form_eV": {"r²SCAN": 0.0}}, {"form": "B", "Pb": {"neighbours_A": {"Ir": [2.78, 2.78, 2.78, 2.78, 2.78, 2.79, 2.79, 2.8, 2.8, 2.8, 2.81, 2.81]}, "next_atom_beyond_those_A": 3.83, "Voronoi_volume_A3": 15.4, "from_the_nearest_Ir_site_A": 0.02, "Bader_charge_e": 0.81}, "emptiest_Ir_site_before_it_was_emptied": {"neighbours_A": {"Ir": [2.72, 2.72, 2.72, 2.72, 2.72, 2.72, 2.72, 2.72, 2.72, 2.72, 2.72, 2.72]}, "next_atom_beyond_those_A": 3.84, "Voronoi_volume_A3": 14.2}, "nearest_atom_to_that_site_now_A": 2.62, "Pb_to_that_A": 4.69, "over_the_lowest_form_eV": {"r²SCAN": 0.7}}], "lowest_form_over_the_lowest_state_of_Pb_here_eV": {"r²SCAN": 0.92, "PBEsol": 1.14, "RPBE": 0.85}, "main_hops": [{"hop": 1, "between_forms": ["A", "A"], "atoms_that_move_A": [["Pb", 2.16]], "Pb_at_the_top": {"neighbours_A": {"Ir": [2.54, 2.54, 2.54, 2.54]}, "next_atom_beyond_those_A": 3.05, "Voronoi_volume_A3": 18.8, "Bader_charge_e": 0.84}, "top_over_its_two_ends_eV": {"r²SCAN": [0.52, 0.52]}, "top_over_the_lowest_form_eV": {"r²SCAN": 0.52}}, {"hop": 2, "between_forms": ["A", "B"], "atoms_that_move_A": [["Ir", 2.59]], "Ir_at_the_top": {"neighbours_A": {"Ir": [2.48, 2.48, 2.5, 2.51]}, "next_atom_beyond_those_A": 2.85, "Voronoi_volume_A3": 17.8, "Bader_charge_e": 0.05}, "top_over_its_two_ends_eV": {"r²SCAN": [2.7, 2.0]}, "top_over_the_lowest_form_eV": {"r²SCAN": 2.7}}], "lowest_route_in_any_direction": {"hops_in_a_repeat": 7, "repeat_A": 2.72, "highest_hop": 2, "migration_barrier_eV": {"r²SCAN": 2.7, "PBEsol": 2.83, "RPBE": 2.53}}}, {"defect": "Pb as an interstitial, or on a site beside an interstitial Ir atom", "not_calculated": "The learned potential put this defect's forms, and any routes that it found, over 1 eV above another's."}], "at_the_boundary": [{"defect": "Pb on a site", "searched": {"PET-MAD": {"starts": 20, "forms": 4}, "r²SCAN": {"forms": 2}}, "forms": [{"form": "A", "Pb": {"height_A": 0.0, "neighbours_A": {"Ir": [2.78, 2.78, 2.8, 2.81, 2.81, 2.81, 2.81, 2.81, 2.89, 2.9, 2.9, 2.9]}, "next_atom_beyond_those_A": 3.81, "Voronoi_volume_A3": 16.3, "from_the_nearest_Ir_site_A": 0.11, "Bader_charge_e": 0.81}, "over_the_lowest_form_eV": {"r²SCAN": 0.0}}], "lowest_form_over_the_lowest_state_of_Pb_here_eV": {"r²SCAN": 0.08, "PBEsol": 0.0, "RPBE": 0.12}}, {"defect": "Pb in place of Ir, with one Ir vacancy", "searched": {"PET-MAD": {"starts": 103, "forms": 86, "paths": 405}, "r²SCAN": {"forms": 16, "paths": 11, "further_tops_looked_at": 7}}, "forms": [{"form": "A", "Pb": {"height_A": 0.0, "neighbours_A": {"Ir": [2.57, 2.67, 2.67]}, "next_atom_beyond_those_A": 3.01, "Voronoi_volume_A3": 19.8, "from_the_nearest_Ir_site_A": 1.29, "Bader_charge_e": 0.89}, "emptiest_Ir_site_before_it_was_emptied": {"height_A": 1.29, "neighbours_A": {"Ir": [2.58, 2.67, 2.67, 2.67, 2.67, 2.68, 2.72, 2.72, 2.76, 2.76, 2.8]}, "next_atom_beyond_those_A": 3.75, "Voronoi_volume_A3": 14.6}, "nearest_atom_to_that_site_now_A": 1.3, "Pb_to_that_A": 1.3, "over_the_lowest_form_eV": {"r²SCAN": 0.0}}, {"form": "B", "Pb": {"height_A": 1.05, "neighbours_A": {"Ir": [2.55, 2.58, 2.65, 2.72, 2.72, 2.99, 2.99, 3.13, 3.14]}, "next_atom_beyond_those_A": 3.6, "Voronoi_volume_A3": 18.8, "from_the_nearest_Ir_site_A": 1.38, "Bader_charge_e": 0.8}, "emptiest_Ir_site_before_it_was_emptied": {"height_A": 1.29, "neighbours_A": {"Ir": [2.58, 2.67, 2.67, 2.67, 2.67, 2.68, 2.72, 2.72, 2.76, 2.76, 2.8]}, "next_atom_beyond_those_A": 3.75, "Voronoi_volume_A3": 14.6}, "nearest_atom_to_that_site_now_A": 1.39, "Pb_to_that_A": 1.39, "over_the_lowest_form_eV": {"r²SCAN": 0.85}}, {"form": "C", "Pb": {"height_A": 1.33, "neighbours_A": {"Ir": [2.66, 2.67, 2.68, 2.7, 2.71, 2.85, 2.97, 2.98, 2.99, 3.12]}, "next_atom_beyond_those_A": 3.56, "Voronoi_volume_A3": 18.1, "from_the_nearest_Ir_site_A": 0.37, "Bader_charge_e": 0.78}, "emptiest_Ir_site_before_it_was_emptied": {"height_A": 2.34, "neighbours_A": {"Ir": [2.67, 2.67, 2.68, 2.72, 2.72, 2.74, 2.74, 2.74, 2.74, 2.74, 2.75, 2.75]}, "next_atom_beyond_those_A": 3.82, "Voronoi_volume_A3": 14.3}, "nearest_atom_to_that_site_now_A": 2.32, "Pb_to_that_A": 2.32, "over_the_lowest_form_eV": {"r²SCAN": 0.97}}, {"form": "D", "Pb": {"height_A": 1.21, "neighbours_A": {"Ir": [2.6, 2.76, 2.77, 2.78, 2.79, 2.79, 2.81, 2.82, 2.83, 2.83, 2.84]}, "next_atom_beyond_those_A": 3.72, "Voronoi_volume_A3": 15.9, "from_the_nearest_Ir_site_A": 0.09, "Bader_charge_e": 0.78}, "emptiest_Ir_site_before_it_was_emptied": {"height_A": 1.29, "neighbours_A": {"Ir": [2.58, 2.67, 2.67, 2.67, 2.67, 2.68, 2.72, 2.72, 2.76, 2.76, 2.8]}, "next_atom_beyond_those_A": 3.75, "Voronoi_volume_A3": 14.6}, "nearest_atom_to_that_site_now_A": 2.51, "Pb_to_that_A": 3.68, "over_the_lowest_form_eV": {"r²SCAN": 1.62}}, {"form": "E", "Pb": {"height_A": 1.24, "neighbours_A": {"Ir": [2.61, 2.75, 2.79, 2.79, 2.79, 2.8, 2.82, 2.83, 2.83, 2.85, 2.86]}, "next_atom_beyond_those_A": 3.7, "Voronoi_volume_A3": 16.1, "from_the_nearest_Ir_site_A": 0.07, "Bader_charge_e": 0.77}, "emptiest_Ir_site_before_it_was_emptied": {"height_A": 2.34, "neighbours_A": {"Ir": [2.67, 2.67, 2.68, 2.72, 2.72, 2.74, 2.74, 2.74, 2.74, 2.74, 2.75, 2.75]}, "next_atom_beyond_those_A": 3.82, "Voronoi_volume_A3": 14.3}, "nearest_atom_to_that_site_now_A": 2.54, "Pb_to_that_A": 4.67, "over_the_lowest_form_eV": {"r²SCAN": 1.76}}, {"form": "F", "Pb": {"height_A": 1.24, "neighbours_A": {"Ir": [2.61, 2.75, 2.77, 2.78, 2.79, 2.8, 2.82, 2.86, 2.86, 2.88, 2.93]}, "next_atom_beyond_those_A": 3.71, "Voronoi_volume_A3": 16.3, "from_the_nearest_Ir_site_A": 0.07, "Bader_charge_e": 0.78}, "emptiest_Ir_site_before_it_was_emptied": {"height_A": 1.29, "neighbours_A": {"Ir": [2.58, 2.67, 2.67, 2.67, 2.67, 2.68, 2.72, 2.72, 2.76, 2.76, 2.8]}, "next_atom_beyond_those_A": 3.75, "Voronoi_volume_A3": 14.6}, "nearest_atom_to_that_site_now_A": 1.45, "Pb_to_that_A": 5.43, "host_atoms_well_off_their_sites": 1, "over_the_lowest_form_eV": {"r²SCAN": 2.44}}], "lowest_form_over_the_lowest_state_of_Pb_here_eV": {"r²SCAN": 0.0, "PBEsol": 0.11, "RPBE": 0.0}, "main_hops": [{"hop": 1, "between_forms": ["A", "D"], "atoms_that_move_A": [["Ir", 2.7], ["Pb", 1.22]], "Pb_at_the_top": {"height_A": 1.19, "neighbours_A": {"Ir": [2.57, 2.7, 2.74, 2.76, 2.77, 2.79, 2.83, 2.85, 2.85, 2.86, 2.98]}, "next_atom_beyond_those_A": 3.58, "Voronoi_volume_A3": 16.0, "Bader_charge_e": 0.79}, "top_over_its_two_ends_eV": {"r²SCAN": [2.67, 1.05]}, "top_over_the_lowest_form_eV": {"r²SCAN": 2.67}}, {"hop": 2, "between_forms": ["E", "B"], "atoms_that_move_A": [["Ir", 2.55], ["Pb", 1.37]], "Pb_at_the_top": {"height_A": 1.23, "neighbours_A": {"Ir": [2.6, 2.67, 2.69, 2.75, 2.78, 2.86, 2.88, 2.93, 2.98, 3.06]}, "next_atom_beyond_those_A": 3.36, "Voronoi_volume_A3": 17.2, "Bader_charge_e": 0.79}, "top_over_its_two_ends_eV": {"r²SCAN": [1.5, 2.41]}, "top_over_the_lowest_form_eV": {"r²SCAN": 3.26}}, {"hop": 3, "between_forms": ["one that isn't listed", "one that isn't listed"], "atoms_that_move_A": [["Ir", 2.69]], "Ir_at_the_top": {"height_A": 0.73, "neighbours_A": {"Ir": [2.41, 2.43, 2.48, 2.64, 2.83, 2.85, 2.9]}, "next_atom_beyond_those_A": 3.35, "Voronoi_volume_A3": 18.0, "Bader_charge_e": 0.03}, "top_over_the_lowest_form_eV": {"r²SCAN": 3.38}}, {"hop": 4, "between_forms": ["F", "C"], "atoms_that_move_A": [["Ir", 2.38], ["Ir", 1.43]], "Ir_at_the_top": {"height_A": 1.79, "neighbours_A": {"Ir": [2.49, 2.49, 2.52, 2.53]}, "next_atom_beyond_those_A": 2.8, "Voronoi_volume_A3": 17.7, "Bader_charge_e": 0.02}, "top_over_its_two_ends_eV": {"r²SCAN": [0.98, 2.45]}, "top_over_the_lowest_form_eV": {"r²SCAN": 3.43}}, {"hop": 5, "between_forms": ["one that isn't listed", "one that isn't listed"], "atoms_that_move_A": [["Ir", 2.79]], "Ir_at_the_top": {"height_A": 0.63, "neighbours_A": {"Ir": [2.38, 2.47, 2.54, 2.77, 2.81]}, "next_atom_beyond_those_A": 3.06, "Voronoi_volume_A3": 18.7, "Bader_charge_e": 0.04}, "top_over_the_lowest_form_eV": {"r²SCAN": 3.43}}], "lowest_route_along_[1-10]": {"hops_in_a_repeat": 4, "repeat_A": {"[1-10]": 2.72, "[33-2]": 0.0}, "highest_hop": 1, "migration_barrier_eV": {"r²SCAN": 2.67, "PBEsol": 2.74, "RPBE": 2.56}}, "lowest_route_along_[33-2]": {"hops_in_a_repeat": 15, "repeat_A": {"[1-10]": 1.36, "[33-2]": 4.51}, "highest_hop": 5, "migration_barrier_eV": {"r²SCAN": 3.43, "PBEsol": 3.56, "RPBE": 3.23}}}, {"defect": "Pb as an interstitial, or on a site beside an interstitial Ir atom", "not_calculated": "The learned potential put this defect's forms, and any routes that it found, over 1 eV above another's."}], "result": {"in the perfect crystal": {"carried_in_r²SCAN_by": "Pb in place of Ir, with one Ir vacancy", "activation_energy_eV": {"r²SCAN": 3.62, "PBEsol": 3.97, "RPBE": 3.38}}, "along [1-10]": {"carried_in_r²SCAN_by": "Pb in place of Ir, with one Ir vacancy", "activation_energy_eV": {"r²SCAN": 2.67, "PBEsol": 2.85, "RPBE": 2.56}}, "along [33-2]": {"carried_in_r²SCAN_by": "Pb in place of Ir, with one Ir vacancy", "activation_energy_eV": {"r²SCAN": 3.43, "PBEsol": 3.66, "RPBE": 3.23}}, "segregation_energy_eV_negative_if_bound": {"r²SCAN": -0.75, "PBEsol": -0.71, "RPBE": -0.78}, "easiest_top_over_the_lowest_state_in_the_perfect_crystal_eV": {"r²SCAN": 1.92, "PBEsol": 2.15, "RPBE": 1.78}, "easiest_direction_less_the_perfect_crystal_eV": {"r²SCAN": -0.95, "PBEsol": -1.11, "RPBE": -0.82}, "agreement": "The methods agree on the sign. In r²SCAN, PBEsol and RPBE the activation energy is lower along the boundary. They span 0.29 eV, or 26% of the largest.", "with_the_segregation_energy_counted": {"about": "That difference plus the segregation energy is the change in the activation energy of the flux of Pb, while it's dilute and in equilibrium with the perfect crystal. A strongly bound one soon fills its sites, and then gains less.", "easiest_direction_less_the_perfect_crystal_eV": {"r²SCAN": -1.7, "PBEsol": -1.82, "RPBE": -1.6}, "agreement": "The methods agree on the sign. In r²SCAN, PBEsol and RPBE that flux has a lower activation energy along the boundary. They span 0.22 eV, or 12% of the largest."}, "log10_rates": {"about": "The common logarithm of (kT/h) exp(−E/kT), per second, with that activation energy as E. The prefactor is assumed, and entropies and correlation are left out, so it may be off by a few powers of ten.", "at_100_C": {"easiest direction": {"r²SCAN": -23.2, "PBEsol": -25.6, "RPBE": -21.7, "spread": 3.9}, "perfect crystal": {"r²SCAN": -36.0, "PBEsol": -40.7, "RPBE": -32.8, "spread": 7.9}}, "at_400_C": {"easiest direction": {"r²SCAN": -6.8, "PBEsol": -8.2, "RPBE": -6.0, "spread": 2.2}, "perfect crystal": {"r²SCAN": -14.0, "PBEsol": -16.6, "RPBE": -12.2, "spread": 4.4}}}}, "structures": {"of": "Pb in place of Ir, with one Ir vacancy, at the boundary, relaxed in r²SCAN", "cell_A": [[9.5158, -4.5086, 0.0], [0.0, 9.0173, 0.0], [0.0, 0.0, 25.7641]], "boundary_at_z_A": 12.88, "symbols": "Ir Ir Ir Ir Ir Ir Ir Ir Ir Ir Ir Ir Ir Ir Ir Ir Ir Ir Ir Ir Ir Ir Ir Ir Ir Ir Ir Ir Ir Ir Ir Ir Ir Ir Ir Ir Ir Ir Ir Ir Ir Ir Ir Ir Ir Ir Ir Ir Ir Ir Ir Ir Ir Ir Ir Ir Ir Ir Ir Ir Ir Ir Ir Ir Ir Ir Ir Ir Ir Ir Ir Ir Ir Ir Ir Ir Ir Ir Ir Ir Ir Ir Ir Ir Ir Ir Ir Ir Ir Ir Ir Ir Ir Ir Ir Ir Ir Ir Ir Ir Ir Ir Ir Ir Ir Ir Ir Ir Ir Ir Ir Ir Ir Ir Ir Ir Ir Ir Ir Ir Ir Ir Ir Ir Ir Ir Ir Ir Ir Ir Ir Ir Ir Ir Ir Ir Ir Ir Ir Ir Ir Ir Ir Ir Ir Ir Ir Ir Ir Ir Ir Ir Pb", "lowest_form_A": [[0.68, 2.23, 0.0], [2.04, 0.2, 1.29], [2.04, 0.2, 24.47], [2.04, 6.74, 0.0], [3.4, 4.71, 1.29], [3.4, 4.71, 24.47], [3.4, 2.23, 0.0], [4.76, 0.2, 1.29], [4.76, 0.2, 24.47], [4.76, 6.74, 0.0], [6.12, 4.71, 1.29], [6.12, 4.71, 24.47], [6.12, 2.23, 0.0], [7.48, 0.2, 1.29], [7.48, 0.2, 24.47], [7.48, 6.74, 0.0], [8.84, 4.71, 1.29], [8.84, 4.71, 24.47], [8.84, 2.23, 0.0], [10.2, 0.2, 1.29], [10.2, 0.2, 24.47], [2.04, 2.67, 2.34], [0.68, 0.62, 3.56], [3.4, 3.07, 4.7], [2.04, 1.03, 5.87], [2.04, 3.49, 7.03], [0.69, 1.45, 8.19], [3.38, 3.89, 9.35], [2.04, 1.85, 10.54], [3.49, 2.18, 12.88], [2.04, 1.85, 15.22], [3.38, 3.9, 16.42], [0.69, 1.45, 17.58], [2.04, 3.49, 18.73], [2.04, 1.03, 19.89], [3.4, 3.07, 21.07], [0.68, 0.62, 22.21], [2.04, 2.67, 23.42], [3.4, 7.18, 2.34], [2.04, 5.13, 3.56], [4.76, 7.58, 4.7], [3.4, 5.53, 5.87], [3.4, 7.99, 7.02], [2.04, 5.95, 8.22], [4.76, 8.4, 9.32], [3.39, 6.34, 10.53], [3.42, 8.83, 11.57], [4.75, 6.77, 12.88], [3.42, 8.83, 14.19], [3.4, 6.34, 15.23], [4.76, 8.4, 16.44], [2.04, 5.95, 17.54], [3.4, 7.99, 18.75], [3.4, 5.53, 19.89], [4.76, 7.58, 21.07], [2.04, 5.13, 22.2], [3.4, 7.18, 23.42], [4.76, 2.67, 2.34], [3.4, 0.62, 3.56], [6.11, 3.07, 4.71], [4.75, 1.03, 5.86], [4.76, 3.49, 7.02], [3.39, 1.45, 8.19], [6.12, 3.9, 9.32], [4.74, 1.87, 10.52], [4.76, 4.3, 11.58], [6.14, 2.28, 12.88], [4.76, 4.3, 14.18], [4.75, 1.87, 15.24], [6.12, 3.9, 16.44], [3.39, 1.45, 17.58], [4.76, 3.49, 18.74], [4.76, 1.03, 19.9], [6.11, 3.07, 21.06], [3.4, 0.62, 22.21], [4.76, 2.67, 23.42], [6.12, 7.18, 2.35], [4.76, 5.13, 3.56], [7.48, 7.58, 4.71], [6.12, 5.54, 5.87], [6.12, 7.99, 7.01], [4.76, 5.94, 8.2], [7.48, 8.4, 9.32], [6.11, 6.35, 10.54], [6.11, 8.82, 11.59], [7.46, 6.79, 12.88], [6.12, 8.82, 14.18], [6.12, 6.35, 15.22], [7.48, 8.41, 16.44], [4.76, 5.94, 17.57], [6.12, 7.99, 18.75], [6.12, 5.53, 19.9], [7.49, 7.58, 21.06], [4.76, 5.13, 22.2], [6.12, 7.18, 23.42], [7.48, 2.67, 2.35], [6.12, 0.62, 3.56], [8.84, 3.07, 4.7], [7.48, 1.02, 5.87], [7.48, 3.48, 7.01], [6.11, 1.43, 8.19], [8.84, 3.89, 9.32], [7.48, 1.84, 10.54], [7.48, 4.31, 11.59], [8.85, 2.26, 12.88], [7.48, 4.31, 14.18], [7.48, 1.84, 15.22], [8.84, 3.89, 16.44], [6.11, 1.43, 17.57], [7.48, 3.48, 18.75], [7.48, 1.02, 19.9], [8.84, 3.07, 21.07], [6.12, 0.62, 22.2], [7.48, 2.67, 23.42], [8.84, 7.18, 2.34], [7.48, 5.13, 3.56], [10.2, 7.58, 4.7], [8.84, 5.54, 5.86], [8.84, 8.0, 7.02], [7.48, 5.94, 8.19], [10.22, 8.4, 9.35], [8.85, 6.38, 10.52], [8.83, 8.81, 11.58], [10.11, 6.68, 12.88], [8.84, 8.81, 14.18], [8.85, 6.38, 15.24], [10.22, 8.4, 16.42], [7.48, 5.94, 17.57], [8.84, 8.0, 18.74], [8.84, 5.54, 19.9], [10.2, 7.58, 21.07], [7.48, 5.13, 22.2], [8.84, 7.18, 23.42], [10.2, 2.67, 2.34], [8.84, 0.62, 3.56], [11.55, 3.07, 4.7], [10.2, 1.03, 5.87], [10.19, 3.48, 7.02], [8.84, 1.44, 8.19], [11.56, 3.89, 9.34], [10.2, 1.83, 10.53], [10.17, 4.32, 11.57], [11.56, 2.48, 12.88], [10.18, 4.32, 14.19], [10.2, 1.83, 15.23], [11.56, 3.89, 16.43], [8.84, 1.44, 17.57], [10.2, 3.48, 18.74], [10.2, 1.03, 19.89], [11.56, 3.07, 21.07], [8.84, 0.62, 22.2], [10.2, 2.67, 23.42], [2.04, 4.42, 12.89]], "top_of_the_easiest_route_A": [[0.68, 2.23, 0.0], [2.04, 0.2, 1.29], [2.04, 0.2, 24.47], [2.04, 6.74, 0.0], [3.4, 4.71, 1.29], [3.4, 4.71, 24.47], [3.4, 2.23, 0.0], [4.76, 0.2, 1.29], [4.76, 0.2, 24.47], [4.76, 6.74, 0.0], [6.12, 4.71, 1.29], [6.12, 4.71, 24.47], [6.12, 2.23, 0.0], [7.48, 0.2, 1.29], [7.48, 0.2, 24.47], [7.48, 6.74, 0.0], [8.84, 4.71, 1.29], [8.84, 4.71, 24.47], [8.84, 2.23, 0.0], [10.2, 0.2, 1.29], [10.2, 0.2, 24.47], [2.04, 2.67, 2.34], [0.67, 0.61, 3.56], [3.38, 3.06, 4.7], [2.03, 1.01, 5.87], [2.03, 3.47, 7.04], [0.66, 1.42, 8.18], [3.4, 3.86, 9.32], [2.03, 1.76, 10.52], [3.52, 2.09, 12.87], [2.1, 1.96, 15.16], [3.44, 3.91, 16.49], [0.71, 1.45, 17.57], [2.06, 3.5, 18.74], [2.05, 1.04, 19.9], [3.41, 3.08, 21.08], [0.69, 0.63, 22.21], [2.04, 2.67, 23.42], [3.4, 7.18, 2.34], [2.03, 5.12, 3.56], [4.74, 7.57, 4.69], [3.38, 5.52, 5.87], [3.38, 7.98, 7.01], [2.02, 5.93, 8.21], [4.73, 8.39, 9.32], [3.41, 6.36, 10.52], [3.38, 8.78, 11.59], [4.75, 6.77, 12.9], [3.45, 8.84, 14.2], [3.46, 6.44, 15.31], [4.8, 8.45, 16.46], [2.05, 5.97, 17.57], [3.42, 8.01, 18.76], [3.41, 5.54, 19.9], [4.77, 7.59, 21.07], [2.05, 5.14, 22.21], [3.4, 7.18, 23.42], [4.76, 2.67, 2.34], [3.39, 0.61, 3.56], [6.1, 3.06, 4.7], [4.74, 1.01, 5.86], [4.75, 3.47, 7.01], [3.38, 1.42, 8.19], [6.08, 3.88, 9.36], [4.74, 1.84, 10.55], [4.74, 4.29, 11.78], [6.15, 2.28, 12.91], [2.98, 4.36, 14.03], [4.78, 1.9, 15.24], [6.12, 3.92, 16.43], [3.42, 1.47, 17.59], [4.78, 3.5, 18.76], [4.77, 1.04, 19.91], [6.13, 3.08, 21.08], [3.41, 0.62, 22.21], [4.76, 2.67, 23.42], [6.12, 7.18, 2.34], [4.75, 5.12, 3.56], [7.47, 7.57, 4.7], [6.1, 5.53, 5.86], [6.09, 7.98, 7.01], [4.74, 5.93, 8.2], [7.44, 8.38, 9.32], [6.09, 6.32, 10.56], [6.07, 8.79, 11.6], [7.45, 6.74, 12.91], [6.13, 8.83, 14.18], [6.13, 6.34, 15.23], [7.49, 8.41, 16.45], [4.8, 5.98, 17.57], [6.14, 8.01, 18.76], [6.14, 5.54, 19.9], [7.5, 7.59, 21.06], [4.77, 5.14, 22.21], [6.13, 7.18, 23.42], [7.47, 2.67, 2.35], [6.11, 0.61, 3.55], [8.82, 3.06, 4.7], [7.46, 1.02, 5.86], [7.45, 3.47, 7.02], [6.09, 1.42, 8.19], [8.8, 3.9, 9.32], [7.44, 1.82, 10.54], [7.44, 4.28, 11.63], [8.86, 2.25, 12.91], [7.47, 4.31, 14.2], [7.48, 1.87, 15.23], [8.87, 3.89, 16.43], [6.14, 1.47, 17.59], [7.5, 3.5, 18.75], [7.49, 1.04, 19.91], [8.84, 3.08, 21.06], [6.13, 0.62, 22.21], [7.49, 2.67, 23.42], [8.83, 7.18, 2.34], [7.47, 5.12, 3.56], [10.19, 7.57, 4.7], [8.82, 5.52, 5.86], [8.8, 7.98, 7.0], [7.45, 5.92, 8.19], [10.13, 8.37, 9.27], [8.82, 6.34, 10.54], [8.71, 8.78, 11.61], [10.12, 6.68, 12.89], [8.84, 8.82, 14.19], [8.87, 6.37, 15.24], [10.23, 8.42, 16.42], [7.51, 5.95, 17.57], [8.86, 8.01, 18.74], [8.86, 5.55, 19.9], [10.22, 7.59, 21.06], [7.49, 5.14, 22.21], [8.84, 7.18, 23.42], [10.19, 2.67, 2.34], [8.83, 0.61, 3.56], [11.54, 3.06, 4.7], [10.18, 1.01, 5.87], [10.17, 3.47, 7.02], [8.8, 1.42, 8.19], [11.53, 3.86, 9.32], [10.12, 1.88, 10.5], [10.16, 4.28, 11.6], [11.59, 2.34, 12.95], [10.22, 4.32, 14.19], [10.24, 1.82, 15.22], [11.59, 3.92, 16.44], [8.85, 1.44, 17.57], [10.21, 3.5, 18.75], [10.21, 1.04, 19.9], [11.57, 3.08, 21.07], [8.85, 0.63, 22.21], [10.2, 2.67, 23.42], [1.89, 4.29, 11.7]]}, "run_times": ["search for forms and paths on the learned potential PET-MAD, 14 runs (107 to 154 atoms): 2 to 4,426 s each on 8 vCPUs (AMD EPYC, Intel Xeon).", "search for forms and paths on the learned potential PET-MAD, 2 runs (153 to 155 atoms): 1,452 to 4,556 s each on 16 vCPUs (Intel Xeon).", "force constants on the learned potential PET-MAD, from which DFT's optimiser starts, 10 runs (153 to 154 atoms): 53 to 239 s each on 8 vCPUs (AMD EPYC, Intel Xeon).", "r²SCAN relaxations of forms, paths and saddles in the DFT code, 13 runs (153 to 154 atoms): 26 to 106 s each on one H100.", "r²SCAN single point, with a search for lower electronic states, in the DFT code, 17 runs (107 to 154 atoms): 41 to 87 s each on one H100.", "PBEsol stresses of the perfect crystal, for its lattice, in the DFT code (1 atoms): 5 s on 16 vCPUs (AMD EPYC).", "PBEsol single point, with a search for lower electronic states, in the DFT code, 5 runs (153 to 154 atoms): 25 to 29 s each on one H100.", "RPBE stresses of the perfect crystal, for its lattice, in the DFT code (1 atoms): 5 s on 16 vCPUs (AMD EPYC).", "RPBE single point, with a search for lower electronic states, in the DFT code, 5 runs (153 to 154 atoms): 25 to 33 s each on one H100.", "r²SCAN single point, with a search for lower electronic states, in the DFT code, 2 runs (108 to 154 atoms): 49 to 67 s each on one H200.", "PBEsol single point, with a search for lower electronic states, in the DFT code (154 atoms): 23 s on one H200.", "RPBE single point, with a search for lower electronic states, in the DFT code (154 atoms): 34 s on one H200.", "r²SCAN relaxations of forms, paths and saddles in the DFT code, 5 runs (107 to 108 atoms): 422 to 803 s each on 8 vCPUs (AMD EPYC 9755).", "PBEsol single point, with a search for lower electronic states, in the DFT code, 4 runs (107 to 108 atoms): 217 to 281 s each on 8 vCPUs (AMD EPYC, AMD EPYC 9755).", "RPBE single point, with a search for lower electronic states, in the DFT code, 4 runs (107 to 108 atoms): 206 to 450 s each on 8 vCPUs (AMD EPYC, AMD EPYC 9755)."]}